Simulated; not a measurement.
{"formula": "Rb12NpO7", "space_group": "R-3", "property": "magnetic ground state among collinear orders", "method": {"name": "r²SCAN+rVV10", "program": "dft", "known_error": "On compounds of Ce, Yb and the actinides in our tests, it told rightly whether a magnet has a net moment or is an antiferromagnet in 29 of 41, and gave moments to 30 of 43 that have no magnetic order."}, "notes": ["The moments are spins alone, and a site's is that within a sphere whose radius is about 0.4 of its atom's shortest bond.", "A label such as O2 counts that element's sites, in the structure's order.", "The values with spin–orbit coupling rest on a further run, with no atom moved and the spins started along c. All the others leave it out. A small change in an actinide's spin doesn't show that the coupling matters little.", "A partly filled 5f shell has several states in r²SCAN, and a calculation can end in one that is up to 0.1 eV per atom above the lowest, with another gap and another ranking of the magnetic orders. In our tests, r²SCAN's volumes for metals with moments on uranium, plutonium or americium ran from 6% too small to 15% too large.", "The moments on neptunium are the spins alone, without the orbital moment, which opposes the spin and is usually as large or larger. The real moments on neptunium, and their order, may be quite different, and in many such metals they vanish.", "The fillings of the 5f orbitals in these states weren't compared, so some of the difference between them may not be a coupling of the spins.", "DFT can miss strong correlation in the 5f bands of neptunium, so the real states at the Fermi level may be quite different.", "Without a U, r²SCAN+rVV10 can turn an insulating oxide or halide with moments into a metal.", "r²SCAN+rVV10 can give a metal moments that are too large, or that the real one lacks, and can choose the wrong order."], "caution": "Some of these results are doubtful; see the notes after them.", "values": {"magnetic_order": "antiferromagnetic", "kind_of_order_is_decided_in_this_method": true, "net_moment_μB_per_formula_unit": 0.0, "site_moments_μB": {"Np": [1.05, -1.05], "O2": [0.04, -0.04]}, "with_spin_orbit": {"sizes_of_spin_moments_μB": {"Np": 0.96}}, "without_it_on_the_same_k_points": {"sizes_of_spin_moments_μB": {"Np": 1.05}}, "list_of_orders_from_another_structure_or_filling": [{"order": "the ground state's order (spins opposed in none of the Np–Np pairs at 9.97 Å and 2/3 at 10.17 Å)", "energy_meV_per_magnetic_atom": -122}, {"order": "spins opposed in all of the Np–Np pairs at 9.97 Å and 1/3 at 10.17 Å", "energy_meV_per_magnetic_atom": -106}, {"order": "spins opposed in all of the Np–Np pairs at 9.97 Å and all at 10.17 Å", "energy_meV_per_magnetic_atom": -35}, {"order": "parallel spins", "energy_meV_per_magnetic_atom": 0}]}, "structure": {"cell": {"a": 16.567, "c": 9.98}, "sites": [["Rb", "18f", 0.0416, 0.1397, 0.3245], ["Rb", "18f", 0.0679, 0.8143, 0.0093], ["Np", "3a", 0, 0, 0], ["O", "3b", 0, 0, 0.5], ["O", "18f", 0.0349, 0.1169, 0.8813]], "relaxed_in": "r²SCAN+rVV10", "starting_structure": "a guess, made by putting other elements into another crystal's structure, and relaxing or resizing it with learned potentials"}, "ground_state": {"method": "r²SCAN+rVV10", "program": "dft", "energy_above_hull_meV_per_atom": 24}, "notes_on_the_results": {"notes": ["By their coarse meshes of k-points, the list's energies can be several meV off.", "The runs in the list of orders had another structure, spin state or filling of the orbitals than the ground state, so their energies don't measure the coupling of its spins.", "Spins are parallel out to 9.98 Å, and opposed in 2/3 of the Np–Np pairs at 10.13 Å and in 2/3 at 11.65 Å. The spins form alternating (110) layers, 8.3 Å apart. With its spins parallel, the net moment is 1.25 μB per formula unit, which counts the spin outside the spheres too.", "This is the lowest state found from five collinear starts. The list's distances and energies, per Np, are from rougher runs with fewer k-points, on the structure to which parallel spins first relaxed. With the two compared states relaxed and with the full k-points, this state lies 67 meV per Np below parallel spins. The list leaves out the state without moments, which lies at +623.", "Parallel spins gain 54 meV per Np by a distortion that changes the crystal's symmetry, to which an opposed order led, and the comparison allows for that. Much of that gain may come from another filling of the f orbitals, and not from the atoms' moves.", "In its magnetic order, a distortion strains the crystal by up to 0.9% and shifts atoms by up to 0.05 Å, which is averaged out in the structure that is given."]}}